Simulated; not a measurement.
{"formula": "Mg3Ni2Ge3", "space_group": "Cmcm", "property": "electric field gradients and quadrupole couplings", "method": {"name": "r²SCAN", "program": "our DFT code", "known_error": "In our tests on 74 crystals, 83 quadrupole couplings of various elements lay typically 10% from the measured ones, and within 25% four times in five, though small ones can be far off."}, "notes": ["The gradients are for atoms at rest. Vzz is the tensor's principal value of largest size. A coupling is the size of eQVzz/h, for the isotope's tabulated quadrupole moment Q (Stone, IAEA, INDC(NDS)-0833, 2021). A site's number counts its element's sites in the structure's order.", "The gradient at Ni is less sure than the known error says. In our repeats of gradients over 0.3 × 10²¹ V/m² that passed our other checks, our DFT code's and VASP's sizes differed by over a quarter at 17 of 48 sites of Ni and 12 of 44 of Ir, against 4% of all others."], "caution": "Some of these results are doubtful; see the notes after them.", "values": {"sites": {"Mg1": {"Vzz_1e21_V_per_m2": -0.44, "asymmetry": 0.19, "Vzz_axis": "along c (towards a neighbouring Ge)", "isotope": "25Mg", "quadrupole_coupling_size_MHz": 2.11, "highest_NQR_line_MHz": 0.627}, "Mg2": {"Vzz_1e21_V_per_m2": 0.62, "asymmetry": 0.96, "Vzz_axis": "towards a neighbouring Ni", "isotope": "25Mg", "quadrupole_coupling_size_MHz": 2.96, "highest_NQR_line_MHz": 0.788}, "Ni": {"Vzz_1e21_V_per_m2": 2.07, "asymmetry": 0.4, "isotope": "61Ni", "quadrupole_coupling_size_MHz": 8.11, "highest_NQR_line_MHz": 4.16}, "Ge1": {"Vzz_1e21_V_per_m2": 2.8, "asymmetry": 0.27, "isotope": "73Ge", "quadrupole_coupling_size_MHz": 13.3, "highest_NQR_line_MHz": 2.2}, "Ge2": {"Vzz_1e21_V_per_m2": -7.56, "asymmetry": 0.88, "isotope": "73Ge", "quadrupole_coupling_size_MHz": 35.8, "highest_NQR_line_MHz": 5.58}}}, "structure": {"cell": {"a": 4.052, "b": 9.652, "c": 13.172}, "sites": [["Mg", "4c", 0, 0.1379, 0.25], ["Mg", "8f", 0, 0.4225, 0.1154], ["Ni", "8f", 0, 0.2892, 0.5995], ["Ge", "4c", 0, 0.8449, 0.25], ["Ge", "8f", 0, 0.1245, 0.0382]], "relaxed_in": "r²SCAN", "starting_structure": "a calculated one from the Alexandria database"}, "ground_state": {"method": "r²SCAN", "program": "our DFT code", "energy_above_hull_meV_per_atom": 26, "magnetic_order": "none"}, "notes_on_the_results": {"notes": ["At Ni, Ge1 and Ge2, a coarser mesh of k-points may change the gradient by up to a quarter, or by 0.04 × 10²¹ V/m² where it is small.", "Where the asymmetry is near 1, Vzz's sign and axis say little."]}, "run_times": {"this_property": ["Our DFT code, r²SCAN single point with electric field gradients, 2 runs (16 atoms): 18 s (384 k-points) and 36 s (768 k-points) on 16 vCPUs (AMD EPYC)."]}}